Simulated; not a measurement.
{"material": "amorphous Zr₅₁P₂₀Ta₁₉Cu₁₀", "nominal_atomic_percent": {"Cu": 10.0, "P": 20.0, "Ta": 19.0, "Zr": 51.0}, "how_its_cells_were_made": "The learned potential PET-MAD-S 1.6 cooled 6 melts of about 100 atoms (starting temperature 2600 to 2900 K) at 29 to 32 K/ps, with its pressure corrected to DFT's, to 45% of their starting temperature, and then to 300 K in a few ps. VASP, in r²SCAN at one k-point, without spin, then relaxed each glass's atoms and volume at 0 K. So fast a quench leaves more disorder than a real glass has, and the composition may really crystallise or unmix.", "cells": 6, "density": {"method": "The volume that VASP's r²SCAN gave after the learned potential's quench.", "known_error": "Against 31 measured amorphous metals it was 3% high on average, and its root-mean-square error in a change was 9%.", "g_per_cm3": 8.18}, "resistivity": {"method": "Calculated by the Kubo–Greenwood formula, in r²SCAN without spin, by our plane-wave PAW DFT code, at 500 eV on a shifted 3×3×3 mesh. The formula's delta function is broadened to a half-width of 0.1 eV at 1/e of its height. The cells' conductivities are averaged over the axes and then over the cells. The structure is VASP's relaxed one, with no thermal motion, so the temperature enters only by the Fermi function. Spin–orbit coupling, localisation beyond the cell, and a real sample's impurities, voids and surfaces are left out.", "known_error": "It narrowly missed our bar on 93 measured amorphous metals with under 40% of Mn, Fe and Co. It was about 10% low on average, and the root-mean-square error of the logarithm was 26% (32% among films), against 53% for one constant. By a split made afterwards, the 71 that are based on transition metals give 21% against 28%, with 83% of clearly different pairs in the right order, where our bar is 85%. All ten that measure over 300 µΩ cm came out at 0.4 to 0.7 of that. Only one of the 93 held nitrogen, and none was a boride or phosphide of an early transition metal.", "numerical_tests": "In tests on other cells, a 4×4×4 mesh moved seven resistivities by −2 to +7%. In PBEsol, 200 atoms moved three glasses' by about 1%, and raised a better conductor's by 19%. Our own sum on VASP's matrix elements agreed within 3% in three cells, in r²SCAN and PBEsol.", "cautions": ["Some of these results are doubtful; see the notes after them."], "at_300_k_microohm_cm": 191.0, "its_standard_error_over_the_cells": 3.0, "by_cell_microohm_cm": {"1": 186.0, "2": 197.0, "3": 178.0, "4": 199.0, "5": 190.0, "6": 196.0}, "at_other_broadenings_microohm_cm": {"0.05 eV": 200.0, "0.2 eV": 186.0, "0.4 eV": 177.0}, "notes_on_the_results": {"cautions": ["In cells 1 and 4, the program found no broadening at which the conductivity is level at 300 K.", "Among the checked alloys that were calculated at 100 to 200 µΩ cm, one constant did as well as this method (22%), so a small difference from another such alloy may not be real."]}}, "thermal_conductivity": {"method": "The electrons' part is from the same Kubo–Greenwood sums, in r²SCAN without spin, by our plane-wave PAW DFT code. The vibrations' part is by the harmonic theory of Allen and Feldman, in r²SCAN without spin, by our plane-wave PAW DFT code. That relaxed the atoms of cells 1 and 2 again, and found the force constants by perturbation theory, at 500 eV and Γ with the levels smeared by 0.2 eV. They were interpolated to 4×4×4 wavevectors, and the theory's delta function was given a standard deviation of 0.51 meV. The structure is frozen at every temperature. Anharmonicity and the long free paths of sound waves are left out.", "known_error": "It failed our check on 17 totals from laboratories, with a root-mean-square error of the logarithm of 44%, against 42% for a guess from one resistivity for all. Without one paper's three Fe–Sn films, whose values are indirect, those are 27 and 39%. By a split made afterwards, the seven non-magnetic ones, all bulk glasses of Zr or Pd, give 9 and 15%, but are too few to judge by. The electrons' part has the resistivity's error. In five non-magnetic glasses the vibrations' part was 0.4 to 0.8 of what the measured total leaves after the Wiedemann–Franz law. Only room temperature was compared.", "cautions": ["Some of these results are doubtful; see the notes after them."], "total_at_300_k_w_per_m_k": 4.33, "electrons_part_at_300_k_w_per_m_k": 3.87, "their_lorenz_number_v2_per_k2": 2.46e-08, "vibrations_part_at_300_k_w_per_m_k": 0.46, "total_by_temperature_w_per_m_k": {"100 K": 1.65, "150 K": 2.35, "200 K": 3.01, "250 K": 3.67, "300 K": 4.33, "400 K": 5.66, "500 K": 7.01, "600 K": 8.38}, "notes_on_the_results": {"cautions": ["In cell 1, some interpolated modes away from Γ are imaginary, and are left out."]}}, "thermopower": {"method": "The same Kubo–Greenwood sums, in r²SCAN without spin, by our plane-wave PAW DFT code.", "known_error": "It isn't converged in the mesh or the broadening, and halving or doubling that flipped its sign in about a third of 270 alloys. In three papers' nine glasses, eight of them based on Ca or Ga, its sign was right, and its root-mean-square error was 4 µV/K, against 6 for guessing zero. It didn't follow their changes with composition.", "at_300_k_microvolt_per_k": 1.1, "its_standard_error_over_the_cells": 1.0, "at_other_broadenings_microvolt_per_k": {"0.05 eV": 2.6, "0.2 eV": 0.9}}, "density_of_states": {"method": "Our sums over the same levels, in r²SCAN without spin, by our plane-wave PAW DFT code, each broadened by exp(−x²/s²) with s = 0.15 eV, and counting both spins.", "known_error": "It wasn't checked against measurements. A measured Sommerfeld coefficient is larger than the bare one, by the electrons' coupling to vibrations and spins.", "at_the_fermi_level_per_ev_and_atom": 0.74, "bare_sommerfeld_coefficient_mj_per_k2_and_mole_of_atoms": 1.7, "by_depth_below_the_fermi_level_per_ev_and_atom": {"0.5 eV": 0.92, "1 eV": 0.97, "1.5 eV": 0.91, "2 eV": 0.75, "2.5 eV": 0.59, "3 eV": 0.65, "3.5 eV": 1.16, "4 eV": 1.03, "4.5 eV": 0.68, "5 eV": 0.51, "5.5 eV": 0.43, "6 eV": 0.25, "6.5 eV": 0.11, "7 eV": 0.01, "7.5 eV": 0.0, "8 eV": 0.0}}, "thermodynamics": {"method": "Our harmonic sums over the modes of cells 1 and 2, in r²SCAN without spin, by our plane-wave PAW DFT code, at constant volume and with no part for electrons or spins.", "known_error": "They weren't checked against measurements. They leave out anharmonicity, expansion, the glass transition and the configurational entropy.", "heat_capacity_j_per_g_k": {"100 K": 0.168, "150 K": 0.21, "200 K": 0.231, "250 K": 0.243, "300 K": 0.25, "400 K": 0.257, "500 K": 0.26, "600 K": 0.262}, "vibrational_entropy_at_300_k_j_per_k_and_mole_of_atoms": 34.3, "zero_point_energy_mev_per_atom": 31.7}, "run_times": ["r²SCAN ground state and Kubo–Greenwood sums in our DFT code, 6 runs (98 to 102 atoms): 316 to 333 s each on 16 vCPUs (AMD EPYC).", "r²SCAN relaxation, perturbation theory and Allen–Feldman sums in our DFT code, 2 runs (98 to 102 atoms): 929 to 2,943 s each on 16 vCPUs (AMD EPYC)."]}